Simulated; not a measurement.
{"formula": "Ta2Al", "space_group": "P4_2/mnm", "property": "lattice thermal conductivity", "of": {"temperature_K": 300}, "method": {"name": "the phonons' Boltzmann equation with three-phonon, four-phonon and isotope scattering but none by electrons, and wave-like tunnelling between branches, on forces from r²SCAN", "program": "The DFT code, phono3py 4.13 and FourPhonon 1.3, with our own scripts for the force constants", "known_error": "In our test on six metals, against the lattice's part in published calculations that have the electrons' scattering, three came within 15% and three were about 2 to 4 times too high, and four carbides and nitrides that we checked for their high values were 4 to 9 times too high."}, "notes": ["The conductivity is a mean over directions, for the perfect lattice as it is at 0 K, whether or not that survives to this temperature.", "The force constants were fitted to the forces in 48 randomly displaced supercells, without the long-range forces of Born charges, which need a gap.", "In r²SCAN the crystal has no gap, or one of under 0.1 eV. Heat that electrons carry, which is most of a good metal's, is left out, and so is their scattering of phonons. In our test, InAs, InSb and black phosphorus, whose calculated gaps are under 0.1 eV, came within 13% of their measured conductivities. Cu, TiC and θ-TaN came within 15% of the lattice's part in published calculations that have that scattering, but W was 4 times as high. Al was about 2 to 3.5 times as high as published even without it. TiN, HfN, TaC and NbC, which were checked for their high values, were 4 to 9 times as high as published lattice parts.", "The strongest bonds set the cubic forces' share, which says little of a loosely held atom.", "The carriers' medians are weighted by the heat that each mode carries, and that of the free path needn't be the product of the other two. These medians follow whichever modes still carry the heat, so more scattering can raise them.", "The carriers' speed along a direction is only its part that way, and the figures that name no direction are of the mean.", "Branches are counted from the lowest at each wavevector.", "The phonons' mesh has 175 wavevectors, and a listed mode's share of the heat is that of all its equivalent wavevectors together. The modes nearest Γ also stand for the longer waves that the mesh misses, so their shares, and those of the lowest frequencies, depend on the mesh.", "Tunnelling between branches is in the conductivity, and is left out of the shares of the heat and of the medians.", "The grains' walls are taken to scatter every phonon. The values by axis within one grain have the bulk crystal's tunnelling.", "An element's sites are numbered in the order in which the structure lists them.", "The heat capacity and the diffusivity too are the vibrations' alone.", "The supercells' electrons are smeared by 0.2 eV, which weakens any anomaly that comes from the Fermi surface.", "Wavevectors q are in the reciprocal axes of the conventional cell.", "The values leave out spin–orbit coupling."], "caution": "Some of these results are doubtful; see the notes after them.", "values": {"conductivity_W_per_m_K": 22, "conductivity_by_axis_W_per_m_K": {"a": 16, "b": 16, "c": 33}, "isotopically_pure_conductivity_W_per_m_K": 22, "conductivity_in_100_nm_grains_W_per_m_K": 10, "conductivity_by_axis_within_one_100_nm_grain_W_per_m_K": {"a": 6.5, "b": 6.5, "c": 18}, "frequency_below_which_heat_is_carried_in_100_nm_grains_cm-1": {"50%": 85, "90%": 163}, "percent_of_heat_by_the_lowest_three_branches_in_100_nm_grains": 36, "lattice_thermal_diffusivity_mm2_per_s": 9.7, "isochoric_heat_capacity_MJ_per_m3_K": 2.25, "heat_carriers": {"median_free_path_nm": 120, "median_speed_km_per_s": 2.4, "median_lifetime_ps": 53, "percent_of_heat_capacity_that_carries_half_the_heat": 2.1}, "heat_carriers_along_the_best_direction": {"median_speed_km_per_s": 1.8, "median_lifetime_ps": 48, "percent_of_heat_capacity_that_carries_half_the_heat": 2.7}, "heat_carriers_along_the_worst_direction": {"median_speed_km_per_s": 1.9, "median_lifetime_ps": 57, "percent_of_heat_capacity_that_carries_half_the_heat": 0.64}, "frequency_below_which_heat_is_carried_cm-1": {"50%": 73, "90%": 122}, "percent_of_heat_by_frequency_cm-1": {"0 to 20": 3, "20 to 40": 10, "40 to 60": 22, "60 to 80": 25, "80 to 100": 24, "100 to 120": 6, "120 to 140": 3, "140 to 160": 1, "160 to 180": 2, "over 180": 4}, "percent_of_heat_by_branch": {"1": 13, "2": 16, "3": 20, "4": 6, "5": 7, "6": 5, "7 to 90": 32}, "modes_that_carry_the_most_heat": [{"branch": 3, "at": "q = (1/5, 0, 1/7)", "equivalent_wavevectors": 8, "frequency_cm-1": 55, "speed_km_per_s": 4.5, "lifetime_ps": 78, "percent_of_heat": 4.8}, {"branch": 3, "at": "q = (1/5, 1/5, 1/7)", "equivalent_wavevectors": 8, "frequency_cm-1": 63, "speed_km_per_s": 4.3, "lifetime_ps": 79, "percent_of_heat": 3.7}, {"branch": 3, "at": "q = (1/5, 1/5, 0)", "equivalent_wavevectors": 4, "frequency_cm-1": 47, "speed_km_per_s": 4.7, "lifetime_ps": 96, "percent_of_heat": 2.6}, {"branch": 5, "at": "q = (2/5, 0, 1/7)", "equivalent_wavevectors": 8, "frequency_cm-1": 76, "speed_km_per_s": 3.8, "lifetime_ps": 79, "percent_of_heat": 2.5}, {"branch": 3, "at": "q = (0, 0, 1/7)", "equivalent_wavevectors": 2, "frequency_cm-1": 46, "speed_km_per_s": 4.9, "lifetime_ps": 84, "percent_of_heat": 2.0}, {"branch": 6, "at": "q = (2/5, 1/5, 0)", "equivalent_wavevectors": 8, "frequency_cm-1": 73, "speed_km_per_s": 4.2, "lifetime_ps": 53, "percent_of_heat": 1.9}, {"branch": 2, "at": "q = (1/5, 0, 0)", "equivalent_wavevectors": 4, "frequency_cm-1": 20, "speed_km_per_s": 2.9, "lifetime_ps": 150, "percent_of_heat": 1.7}, {"branch": 5, "at": "q = (2/5, 0, 0)", "equivalent_wavevectors": 4, "frequency_cm-1": 67, "speed_km_per_s": 4.3, "lifetime_ps": 80, "percent_of_heat": 1.6}], "heat_capacity_weighted_anharmonic_linewidth_percent_of_frequency": 0.34, "cubic_forces_at_classical_thermal_displacements_percent_of_harmonic": 11, "four_phonon_percent_of_heat_carrying_phonons_scattering": 9, "tunnelling_percent_of_conductivity": 1}, "measured": ["Measured: thermal conductivity 11.1 W/(m K)."], "structure": {"cell": {"a": 9.904, "c": 5.188}, "sites": [["Ta", "4f", 0.3979, 0.3979, 0], ["Ta", "8i", 0.1291, 0.4644, 0], ["Ta", "8j", 0.1814, 0.1814, 0.2518], ["Al", "2a", 0, 0, 0], ["Al", "8i", 0.0664, 0.7377, 0]], "relaxed_in": "r²SCAN", "starting_structure": "a calculated one from the Materials Project"}, "ground_state": {"method": "r²SCAN", "program": "dft", "energy_above_hull_meV_per_atom": 0, "magnetic_order": "none"}, "notes_on_the_results": {"notes": ["Its phonons live so long that scattering by electrons, which is left out, may well dominate. So the conductivity may be several times too high, and fall too fast with temperature.", "The conductivity would be 13% higher without four-phonon scattering, and 4% lower in the relaxation-time approximation.", "Our own correction for the longest sound waves, which phono3py's mesh samples poorly, gives 10% of the conductivity.", "By the fitted force constants, the lowest optical mode at Γ is 72 cm⁻¹, moving the atoms mostly along c, with 97% of its kinetic energy on Ta (71% on Ta3 and 20% on Ta2); and the lowest mode of the waves that double the cell, at X, is 44 cm⁻¹, moving the atoms mostly along c, with 94% of its kinetic energy on Ta (38% on Ta3 and 36% on Ta2).", "A separate calculation of its harmonic spectrum, by frozen waves, found no imaginary mode at its own wavevectors.", "The remaining notes are on the crystal's structure and ground state.", "Learned potentials relaxed some other structures of this formula and put them higher, and DFT didn't calculate them, so one may still be lower."]}, "run_times": {"this_property": ["Drawing of randomly displaced supercells: 4 s on 4 vCPUs (AMD EPYC).", "r²SCAN single point, 52 runs: from 59 s (90 atoms, 18 k-points) to 7.2 min (150 atoms, 32 k-points) on 16 vCPUs (AMD EPYC), summing to 2.2 h.", "phono3py and FourPhonon, phonon Boltzmann transport with three-phonon scattering and randomly sampled four-phonon processes, after a fit of force constants to given forces (30 atoms, 175 three-phonon q-points): 2.9 min on 16 vCPUs (AMD EPYC).", "Together these used 35 vCPU-hours."]}}